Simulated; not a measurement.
{"material": "amorphous SiO₂/largely crystalline HfO₂ with an oxide layer of 75% Sr and 25% In", "family": "dipole layers between amorphous silica and largely crystalline hafnia", "design": {"dopant": "Sr", "codopant": "In", "share": 25}, "added_cations_1e14_per_cm2": {"In": 1.81, "Sr": 5.44}, "method": "Learned potentials made this structure. NEP89 quenched the two films, and PET-MAD relaxed them, and then, with every mass set to 25 u, melted the middle of the stack at 5000 K, held it at 3200 K for 4.5 ps, cooled it to 1400 K in 9 ps and then to 100 K, and relaxed it. r²SCAN at 500 eV (PAW, Γ point, dipole correction) then relaxed it for up to 12 steps, towards 0.12 eV/Å. Atoms tagged 0 stayed where the potentials put them, and those tagged 2 moved as one body. The undoped stacks' and crystalline oxides' values were calculated beforehand in the DFT code, with the same PAW files. A threshold shift is the vacuum step of a blank, which is the same stack with a layer of HfO₂, less this stack's.", "check_against_measurements": "This method missed its check: for six elements, differences between mean shifts were 0.32 V off, where 0.25 was allowed and predicting no change gives 0.44. That supports a large change's direction, and not its size. The other quantities are unchecked. No measured shift was compared for In. Measured with Sr alone, in other stacks: the most negative of five caps of unknown dose (Kirsch et al., Applied Physics Letters, 2008), whose shifts were 0.25 to 0.6 V in size (Sivasubramani et al., VLSI Symposium 2007).", "limits": "There is no silicon channel, gate metal or fixed charge, and the layer was put at the interface by hand. The potentials have no explicit long-range electrostatics. PET-MAD's energies favour large dipoles more than r²SCAN's do, so it probably exaggerates differences between layers. The slab's free faces can set its gap. The melt's height is fixed by an assumed volume for each oxide, which the added thickness mostly repeats.", "note": "This is one small glass. Its step scatters from glass to glass by 0.6 to 1.2 V, depending on the layer, so only the mean of many is a prediction. A state's shares are as the DFT code divides it among the atoms, and another division would give other shares.", "zero_of_the_shifts": "The blank only adds HfO₂ to HfO₂, which should shift nothing, yet its vacuum step lies 0.26 ± 0.05 V from that of the stack with no layer, for an unknown cause. So the zero of these shifts is unsure by about that much, and those from the blank were mostly more negative than the measured ones.", "threshold_shift_of_all_cells_V": {"mean": -1.067, "standard_error": 0.08, "cells": 127, "mean_from_the_stack_with_no_layer": -0.805}, "r2SCAN": {"vacuum_step_hafnia_less_silica_eV": 0.292, "slab_gap_eV": 3.462, "highest_filled_state_shares": {"Si": 0.0, "O": 0.95, "Hf": 0.05, "Sr": 0.0, "In": 0.0}, "lowest_empty_state_shares": {"Si": 0.0, "O": 0.39, "Hf": 0.61, "Sr": 0.0, "In": 0.0}, "threshold_shift_V": -1.452, "largest_force_left_eV_per_angstrom": 0.084, "dopants": {"In": {"effective_coordination_number": 5.21, "oxygen_bond_angstrom": 2.12, "share_of_its_oxygens_on_Si": 0.5, "share_of_its_oxygens_on_Hf": 0.5}, "Sr": {"effective_coordination_number": 4.99, "oxygen_bond_angstrom": 2.525, "share_of_its_oxygens_on_Si": 0.52, "share_of_its_oxygens_on_Hf": 0.56}}, "Si_O_Si_bridges": 41, "oxygens_on_one_Si": 14, "O_O_bonds": 0}, "structure_from_the_learned_potentials": {"cell_angstrom": [10.5, 10.5, 29.0], "elements": "Si Si O O Si O Si O Si Si O O O O O O Si O O Si O O Si O O O O O Si O O O O Si O O Si Si O O Si O Si Si O O Si Si O O O O O O Si O O O O O O O Si O O Si O Si Si O O Si O O O O O O Hf O Hf O O O Hf O O O O O O O Hf O O Hf O O O Hf O Hf Hf Hf Hf O Hf O Hf Hf O Hf O O O O O Hf O O Hf Hf O O Hf Hf O O O O O O O O O Hf Hf O O O Hf O Hf Hf O O Sr O O Sr Sr Sr In Sr O O Sr O O O In", "tags": "01010000111000011101111001001111111001100001110001010110001110011110111022211112211121111122122211112122122121122121211221212111121112221121111211111111111111111", "positions_angstrom": [[4.026, 0.804, 6.052], [8.418, 3.808, 15.346], [7.85, 9.579, 5.206], [7.944, 6.192, 9.67], [6.425, 9.243, 5.964], [7.815, 1.216, 8.42], [9.622, 6.257, 5.881], [5.628, 2.714, 8.699], [4.814, 8.145, 11.468], [2.655, 2.55, 10.803], [2.471, 5.859, 11.74], [0.784, 2.546, 5.361], [5.471, 4.987, 5.412], [0.204, 5.222, 5.181], [9.85, 6.064, 7.5], [6.379, 7.921, 11.082], [7.152, 2.478, 9.155], [1.96, 9.839, 9.368], [6.724, 6.075, 7.473], [7.071, 5.253, 8.761], [10.196, 4.943, 9.792], [3.572, 3.755, 10.164], [3.501, 5.973, 13.067], [9.876, 7.841, 5.534], [8.093, 5.905, 5.372], [4.643, 9.727, 11.752], [2.8, 4.302, 5.3], [1.184, 4.244, 7.374], [9.08, 5.828, 10.733], [7.489, 2.401, 10.697], [1.742, 6.157, 9.062], [2.081, 1.884, 9.36], [6.884, 3.922, 14.711], [4.641, 3.96, 8.999], [5.708, 5.022, 9.642], [3.598, 0.368, 7.585], [8.024, 10.09, 8.329], [2.333, 6.868, 10.428], [4.28, 7.396, 12.807], [4.524, 2.376, 5.896], [1.084, 0.961, 5.664], [5.212, 10.276, 5.58], [9.383, 9.387, 5.776], [7.885, 8.537, 14.089], [9.76, 3.433, 19.136], [3.723, 1.611, 11.615], [1.238, 4.073, 5.762], [2.177, 0.593, 8.374], [4.113, 4.438, 7.553], [9.27, 5.142, 14.97], [6.049, 7.687, 5.565], [3.811, 7.57, 10.273], [2.629, 0.649, 5.183], [8.102, 9.43, 9.814], [7.906, 8.518, 11.154], [6.734, 9.429, 7.566], [9.28, 9.691, 7.381], [1.032, 0.646, 7.252], [7.852, 3.839, 8.501], [1.394, 2.934, 11.655], [1.229, 7.978, 10.924], [10.432, 10.447, 5.083], [4.257, 4.004, 5.995], [8.053, 9.34, 12.584], [2.534, 5.885, 14.352], [1.212, 9.625, 10.804], [10.372, 10.467, 10.982], [0.467, 5.274, 8.394], [3.557, 0.21, 12.458], [9.144, 7.384, 11.318], [2.07, 10.116, 12.124], [6.55, 6.152, 5.879], [5.548, 9.872, 23.106], [8.014, 8.453, 21.763], [2.998, 9.996, 23.219], [3.029, 1.246, 16.927], [0.763, 3.56, 16.739], [0.117, 1.224, 21.09], [0.818, 4.816, 18.313], [0.021, 10.023, 23.262], [9.85, 1.449, 22.909], [0.815, 0.483, 15.44], [0.281, 8.342, 21.212], [2.911, 8.749, 17.341], [9.617, 4.786, 22.776], [0.83, 6.571, 16.801], [8.274, 3.628, 16.954], [5.777, 4.739, 18.269], [4.332, 6.856, 19.099], [0.365, 4.832, 21.256], [3.11, 6.653, 23.146], [8.038, 4.601, 21.592], [2.581, 1.384, 18.825], [0.613, 3.112, 23.055], [8.483, 6.479, 23.237], [6.77, 10.057, 21.536], [4.718, 4.943, 13.338], [2.933, 5.027, 17.514], [5.35, 5.09, 21.094], [2.615, 10.157, 15.653], [5.578, 1.397, 21.3], [3.848, 8.85, 19.199], [4.253, 8.335, 22.657], [1.943, 3.108, 21.53], [5.876, 1.602, 19.15], [2.766, 8.362, 21.243], [1.654, 10.059, 21.612], [2.156, 8.4, 14.927], [4.305, 1.149, 22.91], [10.349, 1.891, 16.519], [1.687, 6.367, 19.503], [9.675, 8.128, 22.814], [0.423, 6.538, 23.118], [5.311, 8.637, 20.904], [2.843, 4.9, 21.302], [7.321, 6.197, 16.622], [5.83, 1.839, 23.917], [3.906, 4.853, 19.26], [7.469, 2.75, 19.702], [8.7, 3.058, 23.618], [6.979, 6.427, 21.719], [7.986, 4.556, 18.742], [8.089, 0.969, 22.188], [1.95, 3.31, 19.496], [4.372, 5.036, 22.811], [7.329, 9.991, 17.182], [1.992, 9.963, 19.595], [0.547, 1.2, 18.387], [5.75, 8.876, 17.98], [3.529, 3.113, 22.98], [9.534, 5.82, 18.367], [7.26, 6.449, 19.651], [8.687, 8.558, 17.498], [5.601, 6.865, 23.093], [2.783, 1.244, 21.388], [1.736, 6.563, 21.548], [2.712, 6.907, 16.184], [6.094, 1.221, 17.242], [6.061, 4.392, 23.597], [4.271, 2.802, 18.947], [9.23, 1.557, 19.408], [7.431, 0.12, 19.604], [6.075, 6.883, 18.024], [6.89, 2.906, 22.678], [4.747, 6.67, 16.239], [9.417, 8.12, 14.497], [0.283, 8.269, 18.7], [3.654, 0.374, 14.055], [8.782, 0.951, 17.51], [4.669, 3.089, 16.378], [6.613, 3.936, 12.271], [0.214, 6.228, 13.444], [6.076, 5.9, 14.892], [9.983, 2.413, 10.46], [9.183, 2.423, 14.829], [6.998, 7.262, 13.745], [10.044, 0.186, 13.455], [4.329, 0.256, 19.275], [8.889, 4.834, 11.938], [7.356, 9.622, 15.176], [9.272, 6.828, 16.362]]}, "structure_after_r2SCAN": {"cell_angstrom": [10.5, 10.5, 29.0], "elements": "Si Si O O Si O Si O Si Si O O O O O O Si O O Si O O Si O O O O O Si O O O O Si O O Si Si O O Si O Si Si O O Si Si O O O O O O Si O O O O O O O Si O O Si O Si Si O O Si O O O O O O Hf O Hf O O O Hf O O O O O O O Hf O O Hf O O O Hf O Hf Hf Hf Hf O Hf O Hf Hf O Hf O O O O O Hf O O Hf Hf O O Hf Hf O O O O O O O O O Hf Hf O O O Hf O Hf Hf O O Sr O O Sr Sr Sr In Sr O O Sr O O O In", "tags": "01010000111000011101111001001111111001100001110001010110001110011110111022211112211121111122122211112122122121122121211221212111121112221121111211111111111111111", "positions_angstrom": [[4.026, 0.804, 6.052], [8.415, 3.911, 15.205], [7.85, 9.579, 5.206], [8.012, 6.235, 9.578], [6.425, 9.243, 5.964], [7.815, 1.216, 8.42], [9.622, 6.257, 5.881], [5.628, 2.714, 8.699], [4.824, 8.149, 11.342], [2.701, 2.562, 10.779], [2.457, 5.882, 11.645], [0.784, 2.546, 5.361], [5.471, 4.987, 5.412], [0.204, 5.222, 5.181], [9.85, 6.064, 7.5], [6.371, 7.872, 10.936], [7.15, 2.458, 9.166], [1.929, 9.825, 9.327], [6.724, 6.075, 7.473], [7.089, 5.262, 8.763], [10.224, 4.948, 9.81], [3.584, 3.791, 10.144], [3.49, 6.007, 12.957], [9.876, 7.841, 5.534], [8.093, 5.905, 5.372], [4.731, 9.741, 11.615], [2.8, 4.302, 5.3], [1.184, 4.244, 7.374], [9.039, 5.787, 10.718], [7.451, 2.296, 10.701], [1.719, 6.206, 9.005], [2.122, 1.882, 9.357], [6.863, 3.981, 14.598], [4.663, 3.976, 8.994], [5.731, 5.032, 9.644], [3.598, 0.368, 7.585], [8.024, 10.09, 8.329], [2.316, 6.912, 10.363], [4.265, 7.426, 12.68], [4.524, 2.376, 5.896], [1.084, 0.961, 5.664], [5.212, 10.276, 5.58], [9.383, 9.387, 5.776], [7.811, 8.633, 13.966], [9.784, 3.561, 18.935], [3.83, 1.644, 11.538], [1.238, 4.073, 5.762], [2.177, 0.593, 8.374], [4.113, 4.438, 7.553], [9.23, 5.256, 14.792], [6.049, 7.687, 5.565], [3.788, 7.607, 10.162], [2.629, 0.649, 5.183], [8.156, 9.387, 9.775], [7.887, 8.478, 11.095], [6.734, 9.429, 7.566], [9.28, 9.691, 7.381], [1.032, 0.646, 7.252], [7.859, 3.835, 8.554], [1.489, 2.947, 11.687], [1.216, 8.006, 10.912], [10.432, 10.447, 5.083], [4.257, 4.004, 5.995], [7.987, 9.392, 12.453], [2.538, 5.974, 14.246], [1.226, 9.654, 10.788], [10.401, 10.5, 11.021], [0.467, 5.274, 8.394], [3.664, 0.222, 12.348], [9.104, 7.324, 11.353], [2.175, 10.146, 12.031], [6.55, 6.152, 5.879], [5.579, 10.03, 22.882], [8.044, 8.611, 21.54], [3.029, 10.154, 22.996], [3.044, 1.36, 16.733], [0.79, 3.718, 16.544], [0.154, 1.38, 20.874], [0.816, 4.949, 18.142], [0.052, 10.182, 23.038], [9.88, 1.607, 22.686], [0.889, 0.615, 15.272], [0.312, 8.497, 20.991], [2.938, 8.867, 17.135], [9.647, 4.945, 22.553], [0.815, 6.685, 16.6], [8.266, 3.783, 16.81], [5.804, 4.899, 18.082], [4.345, 7.01, 18.881], [0.393, 4.989, 21.023], [3.14, 6.811, 22.923], [8.068, 4.759, 21.369], [2.608, 1.531, 18.624], [0.644, 3.27, 22.832], [8.513, 6.637, 23.013], [6.8, 10.215, 21.312], [4.684, 4.962, 13.234], [2.942, 5.181, 17.317], [5.384, 5.233, 20.87], [2.658, 10.226, 15.491], [5.608, 1.555, 21.077], [3.877, 9.002, 19.017], [4.284, 8.493, 22.434], [1.973, 3.266, 21.306], [5.883, 1.767, 18.946], [2.796, 8.52, 21.02], [1.685, 10.217, 21.389], [2.067, 8.51, 14.749], [4.335, 1.307, 22.686], [10.421, 2.028, 16.34], [1.71, 6.529, 19.276], [9.706, 8.286, 22.59], [0.453, 6.697, 22.894], [5.34, 8.794, 20.68], [2.874, 5.058, 21.079], [7.31, 6.354, 16.418], [5.861, 1.997, 23.694], [3.937, 5.013, 19.059], [7.49, 2.883, 19.536], [8.731, 3.217, 23.394], [7.01, 6.585, 21.496], [7.988, 4.694, 18.603], [8.119, 1.127, 21.965], [1.978, 3.462, 19.278], [4.403, 5.194, 22.588], [7.347, 10.157, 17.034], [2.021, 10.105, 19.366], [0.579, 1.335, 18.194], [5.763, 9.03, 17.781], [3.56, 3.271, 22.757], [9.536, 5.956, 18.195], [7.286, 6.617, 19.443], [8.692, 8.704, 17.314], [5.632, 7.023, 22.87], [2.814, 1.402, 21.165], [1.767, 6.721, 21.325], [2.721, 7.016, 16.054], [6.12, 1.378, 17.041], [6.092, 4.55, 23.374], [4.288, 2.956, 18.696], [9.253, 1.694, 19.205], [7.442, 0.26, 19.362], [6.096, 7.045, 17.829], [6.921, 3.064, 22.455], [4.752, 6.811, 16.037], [9.355, 8.231, 14.359], [0.3, 8.436, 18.5], [3.808, 0.39, 13.936], [8.824, 1.101, 17.299], [4.64, 3.2, 16.176], [6.449, 3.728, 12.24], [0.266, 6.408, 13.41], [6.082, 5.965, 14.736], [9.933, 2.519, 10.731], [9.186, 2.533, 14.689], [6.922, 7.377, 13.6], [10.012, 0.09, 13.465], [4.362, 0.411, 19.065], [8.736, 4.708, 11.822], [7.331, 9.766, 15.012], [9.259, 6.944, 16.22]]}, "run_times": ["melt and quench of 2 cells with the learned potential PET-MAD, 64 runs (161 atoms): 3,834 to 8,552 s each on 4 vCPUs (AMD EPYC).", "r²SCAN relaxation, 128 runs (161 atoms): 103 to 1,333 s each on 16 vCPUs (AMD EPYC, Intel Xeon).", "HSE06 single point, 4 runs (161 atoms): 414 to 574 s each on 16 vCPUs (AMD EPYC)."]}